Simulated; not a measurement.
{"formula": "NaMgVCl6", "space_group": "P-31c", "property": "relaxed structure and formation energy", "method": {"name": "r²SCAN+U (U = 1 eV on V)", "program": "dft", "known_error": "On oxides and halides with a U in our tests, it missed measured formation enthalpies by 0.03 eV per atom and volumes by 1% on average. Its competing phases and elements may have used any of our builds. Put on one zero, their energies agreed within 0.13 meV per atom in nine of ten, but about one magnetic run in fifty ended in another state."}, "notes": ["A learned potential took the relaxation's first steps, and DFT finished it. No distortion of lower symmetry was looked for, except any that an order of spins or orbitals brings, so the crystal may be unstable against one.", "The hull is built from a list of measured and predicted phases of these elements, in the same method. Most of those were relaxed by a learned potential and then loosely by DFT, which in a few left the potential's cell as it was.", "The energies of the metals with a U, and of O₂, F₂ and Cl₂, each have a shift that is fitted to measured formation enthalpies.", "The formation energy is relative to bcc Na, hcp Mg, V's fitted energy and Cl₂'s fitted energy.", "Our list of phases has no other structure of this formula, so none was compared.", "In our tests on five chlorides and bromides, the gap in r²SCAN with a U was up to 1.5 eV too narrow.", "r²SCAN+U can choose the wrong magnetic order, or give one to a crystal that really has none."], "caution": "Some of these results are doubtful; see the notes after them.", "values": {"formation_energy_eV_per_atom": -1.847, "energy_above_hull_meV_per_atom": 0, "band_gap_eV": 1.43, "gap_is_direct": false, "least_direct_gap_eV": 1.57, "density_g_per_cm3": 2.46, "volume_Å3_per_atom": 23.34, "magnetic_order": "ferromagnetic", "kind_of_order_is_decided_in_this_method": false, "net_moment_μB_per_formula_unit": 2.0, "dimensions_of_bonding": 3, "is_polar": false, "nearest_neighbours_Å": {"V–Cl": 2.4, "Mg–Cl": 2.5, "Na–Cl": 2.81}, "neighbours": {"Na": "6 Cl at 2.81 Å [NaCl₆ octahedron]", "Mg": "6 Cl at 2.50 Å [MgCl₆ octahedron, angles 82 to 93°]", "V": "6 Cl at 2.40 Å [VCl₆ octahedron, angles 86 to 93°]", "Cl": "1 V at 2.40 Å, 1 Mg at 2.50 Å and 1 Na at 2.81 Å"}, "shortest_distances_of_other_pairs_Å": {"Mg–V": 3.65}, "lowest_mixture_of_other_formulas": [{"formula": "VCl3", "space_group": "P-1", "share_of_atoms": 0.444, "formation_energy_eV_per_atom": -1.493, "structure_is_from": "the Materials Project"}, {"formula": "MgCl2", "space_group": "R-3m", "share_of_atoms": 0.278, "formation_energy_eV_per_atom": -2.148, "structure_is_from": "the Materials Project"}, {"formula": "Na6MgCl8", "space_group": "Fm-3m", "share_of_atoms": 0.278, "formation_energy_eV_per_atom": -2.103, "structure_is_from": "the Materials Project"}], "energy_above_that_mixture_meV_per_atom": -2}, "structure": {"cell": {"a": 6.315, "c": 12.161}, "sites": [["Na", "2b", 0, 0, 0], ["Mg", "2c", "1/3", "2/3", 0.25], ["V", "2d", "2/3", "1/3", 0.25], ["Cl", "12i", 0.012, 0.3639, 0.6377]], "relaxed_in": "r²SCAN+U (U = 1 eV on V)", "before_relaxation": {"source": "a calculated one from the Alexandria database", "space_group": "P-31c", "cell": {"a": 6.354, "c": 12.468}, "sites": [["Na", "2b", 0, 0, 0], ["Mg", "2c", "1/3", "2/3", 0.25], ["V", "2d", "2/3", "1/3", 0.25], ["Cl", "12i", 0.0139, 0.3696, 0.6394]]}}, "notes_on_the_results": {"notes": ["The lowest orders that were compared lie within 1 meV per magnetic atom of each other, so in this method the crystal would order only below about 10 K, if at all, unless other pairs of spins couple more strongly.", "Through its 6 Cl, Na shares corners with 6 Mg and 6 V. Through its 6 Cl, Mg shares edges with 3 V, and corners with 6 Na. Through its 6 Cl, V shares edges with 3 Mg, and corners with 6 Na.", "The magnetic order is undecided, since the lowest states are too close to rank with confidence.", "The gap depends on the order: in r²SCAN+U and on the same k-points, another state, with opposed spins and no net moment, has a gap that is 0.17 eV wider.", "Occupations of the d shells' natural orbitals, out of 1 for each spin, with U = 1 eV on V: V, majority 0.99 × 2, 0.28 × 2, 0.12 and minority 0.23 × 2, 0.08, 0.06 × 2.", "The electrons with a U may settle in several states, and this is the lowest that a search found in this cell.", "The band gap is indirect, from M to Γ. Both edges of the gap belong to the majority spin. The least direct gap within one spin lies at M."]}, "run_times": {"relaxation_and_ground_state": ["The learned potential PET-OMat, first guess at the structure, which DFT may not use (18 atoms): 24 s on 4 vCPUs (Intel Xeon).", "r²SCAN+U single point (18 atoms, 32 k-points, spin-polarised): 46 s on 4 vCPUs (Intel Xeon).", "r²SCAN+U search for the lowest filling of the orbitals, 2 runs (18 atoms, 12 k-points, spin-polarised, light settings): 22 to 98 s each on 4 vCPUs (Intel Xeon).", "r²SCAN+U single point, 6 runs (18 atoms): from 14 s (32 k-points, light settings) to 30 s (32 k-points, spin-polarised, light settings) on 4 vCPUs (Intel Xeon), summing to 2.1 min.", "r²SCAN+U single point, 6 runs (spin-polarised): from 11 s (18 atoms, 108 k-points) to 50 s (36 atoms, 54 k-points) on 16 vCPUs (Intel Xeon), summing to 2.1 min.", "r²SCAN+U relaxation (18 atoms, 32 k-points, spin-polarised, 6 steps): 16 s on 16 vCPUs (Intel Xeon).", "r²SCAN+U single point with band energies, 3 runs (18 atoms, 108 k-points, spin-polarised): from 12 s (bands at 12 k-points) to 24 s (bands at 21 k-points) on 16 vCPUs, summing to 50 s.", "Together these used 73 vCPU-minutes."]}}